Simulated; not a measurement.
{"formula": "MgMnTeO6", "space_group": "P-31c", "property": "band gap", "method": {"name": "HSE06, without phonons or spin–orbit coupling, but for the values that name the coupling", "program": "dft", "known_error": "In our tests on 44 magnetic insulators of 3d metals, HSE06 missed the measured gap, mostly an edge of absorption, by 0.7 eV on average, and was usually too wide."}, "notes": ["Whether the gap is direct is judged in the zone of the magnetic cell, which is twice as large as the crystal's primitive cell and folds its bands.", "Excitations within a partly filled d shell can absorb light far below this gap.", "That is with the moments along c, and is only an estimate, since a magnet's band edges may be other states in the two methods.", "The remaining notes are on the crystal's structure and ground state.", "r²SCAN+U can choose the wrong magnetic order, or give one to a crystal that really has none."], "structure": {"cell": {"a": 4.971, "c": 9.061}, "sites": [["Mg", "2b", 0, 0, 0], ["Mn", "2c", "1/3", "2/3", 0.25], ["Te", "2d", "2/3", "1/3", 0.25], ["O", "12i", 0.0038, 0.3579, 0.1351]], "relaxed_in": "r²SCAN+U (U = 1.7 eV on Mn)", "starting_structure": "a calculated one from the Alexandria database"}, "values": {"band_gap_eV": 3.99, "gap_type": "indirect, but nearly direct", "least_direct_gap_eV": 4.02, "band_gap_with_spin_orbit_eV": 3.99, "sizes_of_the_largest_moments_within_atomic_spheres_μB": {"Mn": 2.61}}, "ground_state": {"method": "r²SCAN+U", "program": "dft", "energy_above_hull_meV_per_atom": 0, "band_gap_eV": 2.7, "band_gap_with_spin_orbit_eV": 2.69, "magnetic_order": "antiferromagnetic"}, "notes_on_the_results": {"notes": ["Spin–orbit coupling doesn't change the gap in r²SCAN+U on this structure, and so is taken not to change HSE06's."]}, "run_times": {"this_property": ["HSE06 single point with band energies (36 atoms, 20 k-points, bands at 6 k-points, spin-polarised): 1.8 min on 16 vCPUs (AMD EPYC)."]}}